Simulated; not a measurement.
{"formula": "SrBi2", "space_group": "P2_1/m", "property": "Bader charges", "method": {"name": "r²SCAN+rVV10, with Bader's analysis of the density", "program": "our DFT code", "known_error": "In our tests on over 100 crystals, our DFT code's and VASP's mean charges of an element differed by 0.01 e in the median, and by about 0.3 e at most, in perchlorates, where our DFT code's match a calculation with all the electrons."}, "notes": ["Sites are numbered by element in the order of the structure's list, and are given only where an element's atoms differ by 0.05 e or more.", "A Bader charge is not an oxidation state: in a salt it's usually smaller, and in an alloy it also counts how the atoms share the space.", "Our own script averages the atoms' charges, and gives any maximum of the density on a bond between two like atoms of a non-metal or metalloid to those atoms.", "Electrons between the atoms, as in an electride, count as an atom's unless the density has a maximum there.", "The values leave out spin–orbit coupling."], "caution": "The crystal's structure or ground state is in some doubt; see the notes after the results.", "structure": {"cell": {"a": 4.953, "b": 4.569, "c": 9.23, "beta": 103.8}, "sites": [["Sr", "2e", 0.0879, 0.25, 0.2037], ["Bi", "2e", 0.4493, 0.25, 0.88], ["Bi", "2e", 0.7014, 0.25, 0.4804]], "relaxed_in": "r²SCAN+rVV10", "starting_structure": "a calculated one, made by putting other elements into a structure from the Materials Project or the Crystallography Open Database and relaxing it with the learned potential PET-OMat"}, "values": {"mean_charges_e": {"Sr": 1.36, "Bi": -0.68}, "charges_of_unlike_sites_e": {"Bi1": -0.8, "Bi2": -0.56}, "mean_basin_volumes_Å3": {"Sr": 20.8, "Bi": 40.3}}, "ground_state": {"method": "r²SCAN+rVV10", "program": "our DFT code", "energy_above_hull_meV_per_atom": 0, "magnetic_order": "none"}, "notes_on_the_results": {"notes": ["The remaining notes are on the crystal's structure and ground state.", "Only estimates put some other structures of this formula higher, so one may still be lower. They rest partly on a stored DFT result in our DFT code's r²SCAN, shifted by a fit to the scale of our DFT code's r²SCAN+rVV10, and partly on a structure that a learned potential relaxed, and DFT didn't.", "Spin–orbit coupling takes the ground state's density of states at the Fermi level from 0.23 to 0.32 per eV per atom."]}, "run_times": {"this_property": ["Our DFT code, r²SCAN+rVV10 single point with Bader charges (6 atoms, 480 k-points): 13 s on 16 vCPUs (AMD EPYC)."]}}